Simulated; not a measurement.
{"formula": "Gd4Hf3O12", "space_group": "P-1", "property": "dielectric response", "method": {"name": "r²SCAN finite displacements for the vibrations and the Born charges, by forces and Berry phases, and HSE06 perturbation theory for the electronic permittivity, at 0 K, in its magnetic order", "program": "dft", "known_error": "In our tests of this method on magnetic insulators in which HSE06 gave a value, most of them with a U, the electronic permittivity was typically 5% from the measured one (12 crystals, whose mean errors reached 10%), and the static one typically 7% (15, many measured at room temperature, whose mean errors reached 21%)."}, "notes": ["Perturbation theory here doesn't take r²SCAN with spin, so the electronic permittivity is HSE06's, on the same structure.", "The indices and the reflectance, at normal incidence, hold well below the gap and above the vibrations, and the polarisability is by Clausius and Mossotti's relation. A single permittivity is a mean over directions, and the single index and the reflectance follow from the mean electronic permittivity. The principal indices are listed lowest first, and the birefringence is their spread.", "Tensors have x along a and y in the plane of a and b, and a Born tensor is that of the atom at its site's listed position, with a row for each direction of the field. An element's sites are numbered in the structure's order.", "The listed frequencies are harmonic, at Γ and transverse, with each degenerate set given once. Stability away from Γ wasn't calculated.", "The values leave out spin–orbit coupling.", "The remaining notes are on the crystal's structure and ground state.", "The gap in r²SCAN is typically 20 to 30% too narrow, by our tests.", "r²SCAN can choose the wrong magnetic order, or give one to a crystal that really has none."], "caution": "The crystal's structure or ground state is in some doubt; see the notes after the results.", "values": {"static_permittivity": 18.9, "electronic_permittivity": 4.0, "ionic_permittivity": 14.9, "refractive_index": 2.0, "principal_refractive_indices": [1.984, 2.005, 2.014], "birefringence": 0.03, "reflectance_below_the_gap": 0.111, "electronic_polarisability_Å3_per_formula_unit": 30.5, "static_permittivity_tensor": [[18.2, 0.1, -1.2], [0.1, 18.0, -0.6], [-1.2, -0.6, 20.6]], "electronic_permittivity_tensor": [[4.01, -0.04, -0.01], [-0.04, 3.99, -0.04], [-0.01, -0.04, 4.01]], "born_charges_e": [{"site": "Gd1", "mean": 3.93, "tensor": [[3.8, 0.31, 0.08], [0.33, 4.33, 0.04], [0.01, 0.04, 3.65]]}, {"site": "Gd2", "mean": 3.92, "tensor": [[4.02, 0.03, -0.1], [0.18, 3.73, -0.04], [-0.26, 0.05, 4.02]]}, {"site": "Gd3", "mean": 3.93, "tensor": [[3.81, -0.33, -0.11], [-0.35, 3.55, 0.32], [-0.2, 0.24, 4.44]]}, {"site": "Gd4", "mean": 3.91, "tensor": [[4.19, -0.19, 0.31], [-0.07, 3.99, -0.09], [0.27, -0.02, 3.56]]}, {"site": "Hf1", "mean": 5.02, "tensor": [[4.75, 0.44, 0.07], [0.33, 5.19, -0.16], [-0.01, -0.07, 5.11]]}, {"site": "Hf2", "mean": 4.96, "tensor": [[4.94, -0.28, 0.52], [-0.27, 4.78, -0.09], [0.77, 0.11, 5.16]]}, {"site": "Hf3", "mean": 5.32, "tensor": [[5.59, -0.44, -0.66], [-0.66, 5.2, -0.42], [-0.43, -0.83, 5.16]]}, {"site": "O1", "mean": -2.61, "tensor": [[-2.83, 0.16, 0.46], [0.02, -2.56, 0.08], [0.47, 0.16, -2.43]]}, {"site": "O2", "mean": -2.59, "tensor": [[-2.21, 0.41, -0.04], [0.44, -3.15, 0.48], [-0.07, 0.42, -2.41]]}, {"site": "O3", "mean": -2.58, "tensor": [[-3.13, 0.55, 0.24], [0.45, -2.55, -0.04], [0.1, 0.03, -2.07]]}, {"site": "O4", "mean": -2.62, "tensor": [[-2.37, 0.19, -0.18], [0.16, -2.85, 0], [-0.28, -0.15, -2.64]]}, {"site": "O5", "mean": -2.6, "tensor": [[-3.16, 0.18, -0.32], [0.11, -2.34, -0.07], [-0.41, 0.02, -2.31]]}, {"site": "O6", "mean": -2.57, "tensor": [[-3.24, -0.07, -0.77], [-0.12, -2.2, -0.15], [-0.82, -0.09, -2.27]]}, {"site": "O7", "mean": -2.6, "tensor": [[-2.44, -0.29, -0.09], [-0.15, -2.47, 0.11], [0.06, 0.02, -2.89]]}, {"site": "O8", "mean": -2.56, "tensor": [[-2.49, -0.08, 0.04], [0.02, -2.61, 0.6], [0.12, 0.57, -2.58]]}, {"site": "O9", "mean": -2.53, "tensor": [[-2.79, 0.15, 0.19], [0.22, -1.93, -0.36], [0.31, -0.28, -2.87]]}, {"site": "O10", "mean": -2.56, "tensor": [[-2.0, -0.35, 0.29], [-0.34, -3.04, 0.47], [0.29, 0.35, -2.64]]}, {"site": "O11", "mean": -2.56, "tensor": [[-2.13, -0.32, 0.02], [-0.27, -3.17, 0.09], [0.03, 0.15, -2.39]]}, {"site": "O12", "mean": -2.6, "tensor": [[-2.31, -0.05, 0.06], [-0.03, -1.89, -0.76], [0.06, -0.72, -3.61]]}], "infrared_active_frequencies_cm-1": [69, 77, 91, 101, 107, 113, 122, 126, 135, 145, 147, 155, 164, 167, 176, 186, 193, 203, 224, 235, 251, 258, 275, 288, 309, 322, 335, 336, 345, 348, 353, 362, 366, 375, 384, 396, 403, 410, 416, 429, 448, 489, 497, 510, 515, 527, 553, 561, 564, 582, 598, 634, 665, 720], "permittivity_that_each_adds": [0.24, 0.09, 0.19, 0.26, 0.27, 0.13, 0.03, 0.07, 0.03, 0.08, 0.33, 0.04, 0.07, 1.26, 0.65, 0.05, 0.14, 0.11, 0.19, 1.02, 0.49, 2.54, 0.54, 0.24, 0.47, 0.59, 0.76, 0.68, 0.56, 0.86, 0.22, 0.26, 0.37, 0.29, 0.06, 0.16, 0.07, 0.16, 0.04, 0.06, 0.02, 0.01, 0.02, 0.02, 0.02, 0.02, 0.01, 0.05, 0.02, 0.02, 0.02, 0.02, 0.01, 0.01], "other_optical_frequencies_cm-1": [68, 75, 84, 88, 95, 101, 110, 116, 120, 126, 130, 146, 150, 152, 160, 164, 180, 193, 197, 206, 214, 240, 262, 275, 280, 292, 296, 306, 311, 315, 328, 336, 350, 359, 372, 384, 398, 401, 417, 420, 439, 452, 466, 474, 480, 492, 516, 521, 536, 550, 556, 576, 615, 623, 653, 676, 716], "highest_polar_longitudinal_frequency_cm-1": 729}, "structure": {"cell": {"a": 6.396, "b": 6.508, "c": 12.81, "alpha": 99.17, "beta": 99.05, "gamma": 99.33}, "sites": [["Gd", "2i", 0.1164, 0.1319, 0.4005], ["Gd", "2i", 0.1909, 0.3876, 0.6822], ["Gd", "2i", 0.2071, 0.3903, 0.1811], ["Gd", "2i", 0.3561, 0.6975, 0.9493], ["Hf", "2i", 0.107, 0.1411, 0.9046], ["Hf", "2i", 0.3523, 0.669, 0.4485], ["Hf", "2i", 0.4898, 0.9923, 0.7463], ["O", "2i", 0.0612, 0.8363, 0.9618], ["O", "2i", 0.0661, 0.4095, 0.8435], ["O", "2i", 0.0943, 0.817, 0.4622], ["O", "2i", 0.0987, 0.4374, 0.3442], ["O", "2i", 0.1794, 0.0536, 0.7197], ["O", "2i", 0.1885, 0.0293, 0.2036], ["O", "2i", 0.3118, 0.3964, 0.0249], ["O", "2i", 0.3311, 0.4222, 0.533], ["O", "2i", 0.4197, 0.0736, 0.9034], ["O", "2i", 0.4294, 0.7059, 0.2974], ["O", "2i", 0.4275, 0.6852, 0.7784], ["O", "2i", 0.4832, 0.1213, 0.4099]], "relaxed_in": "r²SCAN", "starting_structure": "a guess, made by putting other elements into another crystal's structure, and relaxing or resizing it with learned potentials"}, "ground_state": {"method": "r²SCAN", "program": "dft", "energy_above_hull_meV_per_atom": 15, "magnetic_order": "antiferromagnetic", "kind_of_order_is_decided_in_this_method": false}, "notes_on_the_results": {"notes": ["Of the 14.9 that the ions add to the mean permittivity, 2.54 comes from the vibration at 258 cm⁻¹ (kinetic energy 83% O and 12% Hf) and 1.26 from that at 167 cm⁻¹ (49% Gd, 31% O and 20% Hf). The lowest vibration that adds 0.1 or more is at 69 cm⁻¹ (50% Hf, 40% Gd and 10% O), and adds 0.24. The polar vibrations' mean frequency, weighted by what each adds and taken over inverse squares, is 198 cm⁻¹.", "The lowest optical vibration's kinetic energy is 51% Gd and 41% Hf, and the highest one's 98% O.", "The structure's symmetry forbids piezoelectricity.", "For comparison, the crystal was relaxed again and calculated wholly in PBEsol. Its volume there is 1.7% smaller. Its gap on the k-mesh is then 3.48 eV. That gives a mean electronic permittivity of 4.75 and a static one of 19.8, with the lowest vibration at 66 cm⁻¹. That relaxation, and any run in PBEsol with phonons or Berry phases, count in this record's times, but not in its values.", "The remaining notes are on the crystal's structure and ground state.", "The crystal lies 15 meV per atom above another structure of this formula, one built by analogy with a form of Y₄Zr₃O₁₂, in space group P-1 too but with its atoms arranged differently.", "The magnetic order is undecided, since the lowest states are too close to rank with confidence."]}, "run_times": {"this_property": ["r²SCAN finite-difference Γ-point phonons with their ground state (38 atoms, 24 k-points, spin-polarised): 3.0 h on 16 vCPUs (Intel Xeon).", "r²SCAN single point with Berry-phase polarisation, 115 runs (38 atoms, 32 k-points, spin-polarised): 42 s to 2.8 min each on 16 vCPUs, summing to 3.0 h.", "HSE06 single point (38 atoms, 9 k-points, spin-polarised): 2.7 min on 16 vCPUs (Intel Xeon).", "HSE06 DFPT permittivity and Born charges with their ground state (38 atoms, 9 k-points, further k-points of its own for the field's response, spin-polarised): 40 min on 32 vCPUs (Intel Xeon).", "PBEsol single point, 2 runs (38 atoms, spin-polarised): 49 s (24 k-points) and 2.8 min (100 k-points) on 16 vCPUs (Intel Xeon).", "PBEsol relaxation (38 atoms, 24 k-points, spin-polarised, 7 steps): 89 s on 16 vCPUs (Intel Xeon).", "PBEsol single point with band energies, 2 runs (38 atoms, 100 k-points, spin-polarised): 4.3 min (bands at 75 k-points) and 4.9 min (bands at 108 k-points) on 16 vCPUs (Intel Xeon).", "PBEsol DFPT Γ-point phonons, permittivity and Born charges with their ground state (38 atoms, 24 k-points, further k-points of its own for the field's response, spin-polarised): 76 min on 16 vCPUs (Intel Xeon).", "Together these used 142 vCPU-hours."]}}